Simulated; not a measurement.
{"formula": "K2Mg2AsP", "space_group": "P4mm", "property": "point defect", "of": {"defect": "K vacancy", "site": ["K", "1a", 0, 0, 0]}, "method": {"name": "DD-RSH-CAM supercell at one k-point, with the atoms held where r²SCAN+rVV10 left them after a search in PBEsol, and corrected for its size", "program": "VASP 6.6.1, with our DFT code for the band gap and the permittivities, and pydefect 0.10.1 for the correction"}, "notes": ["A shallow level's depth isn't the hybrid's own, since the model takes its mass and permittivity from the study in r²SCAN.", "The remaining notes are on the crystal's structure and ground state.", "The gap in r²SCAN+rVV10 is typically 20 to 30% too narrow, by our tests."], "caution": "Some of these results are doubtful; see the notes after them.", "values": {"host_band_gap_eV": 2.69, "stable_charges": [0, -1], "transition_levels": [{"charges": "0/-1", "above_valence_band_eV": 0.15, "below_conduction_band_eV": 2.54, "kind": "shallow acceptor"}]}, "structure": {"cell": {"a": 4.481, "c": 7.607}, "sites": [["K", "1a", 0, 0, 0], ["K", "1b", 0.5, 0.5, 0.2791], ["Mg", "2c", 0.5, 0, 0.645], ["As", "1a", 0, 0, 0.4495], ["P", "1b", 0.5, 0.5, 0.8278]], "relaxed_in": "r²SCAN+rVV10", "starting_structure": "a calculated one from the Open Quantum Materials Database"}, "ground_state": {"method": "r²SCAN+rVV10", "program": "our DFT code", "energy_above_hull_meV_per_atom": 2, "magnetic_order": "none"}, "notes_on_the_results": {"notes": ["Charges from +1 to −1 were calculated, in a supercell of 48 atoms whose images lie 11.8 Å apart. There, at one mean-value k-point, away from Γ, VASP relaxed six defect structures with PBEsol, and then, with r²SCAN+rVV10, the best at each charge that the defect held. A relaxation stops, often at its first step in the second functional, once it is predicted to gain under 4 meV more in the first or 8 meV in the second, and that gain is counted. One that runs out of steps may have up to 50 meV left. The size correction (after Kumagai and Oba) uses a static permittivity of 8.2 to 11.2 by axis. Of two sites it is on the one that is lowest at a charge of −1, by 0.09 eV in PBEsol. Its other charges were started only there, and on another site its levels may differ.", "VASP then ran DD-RSH-CAM on two of the defect's structures and on the perfect cell, with the atoms held. Those are the states that were stable in r²SCAN or might become so, and the hybrid hasn't tested any other charge. The valence-band top is the perfect cell's highest level, moved by r²SCAN's step from its k-point to the true top, and the gap of 2.7 eV is DD-RSH-CAM's by our DFT code. DD-RSH-CAM's share of exact exchange falls from 100% at short range to 18% at long range, which is the inverse of the crystal's electronic permittivity, and is half way between at 0.4 Å.", "As the Fermi level rises through the gap, the defect's charge goes from 0 to −1. (0/−1) is shallow: no deeper state of its hole was found, and a hydrogen-like model with a calculated band mass of 1.2 free-electron masses binds it by roughly 0.15 eV. No positive state was found to be stable in the gap.", "Counting from the valence-band top, the study from r²SCAN+rVV10's energies, in HSE06's gap of 2.3 eV, has (0/−1) shallow, about 0.15 eV from the valence-band top by a hydrogen-like model.", "At a charge of −1, its nearest As (at first 3.42 Å away) moves about 0.1 Å outwards, its 4 nearest P (at first 3.43 Å away) move about 0.05 Å outwards, its 4 nearest Mg (at first 3.51 Å away) move about 0.1 Å inwards, and its 4 nearest K (at first 3.81 Å away) move about 0.2 Å inwards.", "In DD-RSH-CAM some of the charge is in a band at a charge of 0, so that state is left out.", "These further numbers aren't settled. A state at a charge of 0 isn't counted, since some of the charge is in a band. If it is counted, then by DD-RSH-CAM's own states, at 0 and −1, (0/−1) lies 0.26 eV above the valence-band top. The energy of so spread a hole depends on the cell. At its one k-point, the perfect crystal's highest filled level lies 0.22 eV below the valence-band top, and the hole gains up to 0.30 eV by exchange with itself."], "on_the_method": {"known_error": "This sort of defect wasn't checked systematically, but donors' levels deeper than 0.1 eV were 0.4 eV from measured ones on average, and anion vacancies' 0.2 eV."}}, "run_times": {"this_property": ["Our DFT code, r²SCAN DFPT permittivity and Born charges with their ground state (6 atoms, 100 k-points, further k-points of its own for the field's response): 42 s on 4 vCPUs (Intel Xeon).", "Our DFT code, RPA@r²SCAN dielectric matrix at one q-point with its ground state (6 atoms, 4 k-points, 637 empty bands, 150 eV screening cutoff): 10 s on 16 vCPUs (Intel Xeon).", "Our DFT code, DD-RSH-CAM single point (6 atoms, 75 k-points): 11 s on 16 vCPUs (AMD EPYC).", "Our DFT code, DD-RSH-CAM's screened stand-in single point with band energies (6 atoms, 75 k-points, bands at 1 k-point): 28 s on 16 vCPUs (Intel Xeon).", "Our DFT code, r²SCAN single point, 2 runs (6 atoms): 7 s (75 k-points) and 12 s (294 k-points) on 4 vCPUs (Intel Xeon).", "Our DFT code, r²SCAN single point with band energies, 3 runs (6 atoms): from 5 s (128 k-points, bands at 4 k-points) to 18 s (75 k-points, bands at 64 k-points) on 4 vCPUs, summing to 29 s.", "Our DFT code, HSE06 single point with band energies (6 atoms, 75 k-points, bands at 2 k-points): 14 s on 16 vCPUs (AMD EPYC).", "Our DFT code, r²SCAN DFPT Γ-point phonons, permittivity and Born charges with their ground state (6 atoms, 100 k-points, further k-points of its own for the field's response): 39 s on 4 vCPUs (AMD EPYC).", "pydefect, finite-size charge corrections, 9 runs: 2 to 3 s each on 4 vCPUs (AMD EPYC), summing to 22 s.", "Its runs, timed or not, include those on the perfect crystal, and the semilocal search for the defect's structures."]}}